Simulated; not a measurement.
{"material": "amorphous SiO₂/largely crystalline HfO₂ with an oxide layer of 50% Ca and 50% Zr", "family": "dipole layers between amorphous silica and largely crystalline hafnia", "design": {"dopant": "Zr", "codopant": "Ca", "share": 50}, "added_cations_1e14_per_cm2": {"Ca": 3.63, "Zr": 3.63}, "method": "Learned potentials made this structure. NEP89 quenched the two films, and PET-MAD relaxed them, and then, with every mass set to 25 u, melted the middle of the stack at 5000 K, held it at 3200 K for 4.5 ps, cooled it to 1400 K in 9 ps and then to 100 K, and relaxed it. r²SCAN at 500 eV (PAW, Γ point, dipole correction) then relaxed it for up to 12 steps, towards 0.12 eV/Å. Atoms tagged 0 stayed where the potentials put them, and those tagged 2 moved as one body. The undoped stacks' and crystalline oxides' values were calculated beforehand in the DFT code, with the same PAW files. A threshold shift is the vacuum step of a blank, which is the same stack with a layer of HfO₂, less this stack's.", "check_against_measurements": "This method missed its check: for six elements, differences between mean shifts were 0.32 V off, where 0.25 was allowed and predicting no change gives 0.44. That supports a large change's direction, and not its size. The other quantities are unchecked. No measured shift was compared for Ca. No measured shift was compared for Zr.", "limits": "There is no silicon channel, gate metal or fixed charge, and the layer was put at the interface by hand. The potentials have no explicit long-range electrostatics. PET-MAD's energies favour large dipoles more than r²SCAN's do, so it probably exaggerates differences between layers. The slab's free faces can set its gap. The melt's height is fixed by an assumed volume for each oxide, which the added thickness mostly repeats.", "note": "This is one small glass. Its step scatters from glass to glass by 0.6 to 1.2 V, depending on the layer, so only the mean of many is a prediction. A state's shares are as the DFT code divides it among the atoms, and another division would give other shares.", "zero_of_the_shifts": "The blank only adds HfO₂ to HfO₂, which should shift nothing, yet its vacuum step lies 0.26 ± 0.05 V from that of the stack with no layer, for an unknown cause. So the zero of these shifts is unsure by about that much, and those from the blank were mostly more negative than the measured ones.", "threshold_shift_of_all_cells_V": {"mean": -0.482, "standard_error": 0.075, "cells": 127, "mean_from_the_stack_with_no_layer": -0.213}, "r2SCAN": {"vacuum_step_hafnia_less_silica_eV": -0.802, "slab_gap_eV": 4.581, "highest_filled_state_shares": {"O": 0.96, "Si": 0.0, "Hf": 0.04, "Zr": 0.0, "Ca": 0.0}, "lowest_empty_state_shares": {"O": 0.4, "Si": 0.0, "Hf": 0.59, "Zr": 0.0, "Ca": 0.0}, "threshold_shift_V": -1.027, "largest_force_left_eV_per_angstrom": 0.064, "dopants": {"Ca": {"effective_coordination_number": 4.94, "oxygen_bond_angstrom": 2.362, "share_of_its_oxygens_on_Si": 0.5, "share_of_its_oxygens_on_Hf": 0.39}, "Zr": {"effective_coordination_number": 5.35, "oxygen_bond_angstrom": 2.09, "share_of_its_oxygens_on_Si": 0.42, "share_of_its_oxygens_on_Hf": 0.53}}, "Si_O_Si_bridges": 42, "oxygens_on_one_Si": 12, "O_O_bonds": 0}, "structure_from_the_learned_potentials": {"cell_angstrom": [10.5, 10.5, 29.0], "elements": "O O Si O O Si O O O O Si Si O Si O O Si Si Si O Si O O O Si Si O O O O Si Si O O O O Si O O O O O Si O Si Si O Si O O O O Si O O O O O O O O Si O Si Si Si O O Si O O O O O Hf O O O O O O Hf Hf Hf Hf O Hf Hf O O O O O O O Hf O Hf O O O O O O Hf O Hf Hf O O Hf O Hf O O O O O Hf Hf Hf O O Hf O O O Hf O O O Hf Hf O O Hf O O O O Hf Hf O O O Zr O Zr O O Ca O O O O O Zr O O Ca Ca Zr O Ca", "tags": "10011100110111100111001010010100011010000001010000110001011001111111010121122121211112211111222221211221122211222122111111112222111221221211222211111111111111111111", "positions_angstrom": [[4.764, 6.752, 10.66], [4.109, 6.675, 7.57], [1.584, 4.051, 8.093], [8.407, 1.522, 11.082], [6.77, 5.633, 11.723], [1.424, 4.096, 11.197], [2.352, 7.379, 5.816], [8.678, 5.124, 7.71], [1.836, 4.295, 9.66], [8.741, 3.68, 9.786], [1.629, 8.667, 6.537], [8.216, 5.429, 12.488], [0.724, 7.831, 13.092], [1.652, 8.701, 9.759], [9.427, 10.19, 12.519], [1.655, 8.47, 8.163], [7.398, 9.168, 8.626], [4.282, 8.221, 11.125], [8.187, 10.444, 11.515], [3.671, 7.9, 17.852], [3.836, 0.393, 6.395], [2.869, 3.189, 7.625], [9.372, 6.204, 16.21], [0.127, 3.354, 7.929], [3.664, 8.142, 16.2], [7.943, 5.652, 6.346], [7.91, 9.407, 5.526], [0.319, 8.082, 10.472], [6.96, 10.434, 7.706], [1.036, 5.577, 11.716], [5.672, 6.67, 7.989], [6.789, 10.482, 6.085], [5.194, 10.15, 5.845], [2.1, 10.316, 9.891], [4.713, 8.295, 12.671], [5.534, 3.272, 6.751], [0.247, 7.03, 11.794], [0.074, 8.82, 6.049], [6.182, 8.06, 8.685], [6.534, 6.389, 6.658], [7.602, 4.289, 5.474], [2.514, 9.981, 6.143], [3.943, 3.288, 6.395], [4.592, 9.579, 10.213], [9.007, 8.393, 6.252], [5.508, 2.371, 14.608], [3.984, 0.674, 8.0], [2.973, 6.073, 6.564], [8.116, 2.613, 7.376], [3.692, 1.853, 5.641], [2.66, 3.451, 12.023], [0.265, 2.937, 11.299], [9.042, 3.619, 8.224], [3.614, 4.779, 5.741], [7.008, 1.477, 5.44], [4.668, 9.445, 16.072], [8.846, 6.849, 5.699], [3.957, 1.601, 10.605], [8.631, 3.866, 12.359], [8.65, 8.45, 7.85], [5.913, 5.393, 8.957], [3.692, 0.327, 9.618], [6.77, 10.252, 12.264], [9.142, 2.926, 11.151], [4.128, 2.842, 11.674], [5.641, 5.412, 10.557], [9.194, 6.524, 11.826], [4.941, 4.015, 10.908], [7.038, 2.917, 6.21], [7.96, 9.636, 10.074], [1.665, 5.462, 7.315], [4.859, 2.527, 13.077], [0.22, 6.059, 23.553], [8.762, 4.388, 17.955], [2.324, 4.331, 19.369], [7.86, 7.8, 21.544], [5.14, 0.805, 21.739], [1.099, 0.68, 14.7], [7.905, 2.548, 23.499], [3.734, 9.563, 19.87], [0.215, 2.559, 23.558], [5.026, 9.672, 18.262], [2.298, 7.743, 19.434], [10.163, 6.024, 18.273], [5.107, 5.873, 17.735], [0.213, 9.562, 23.56], [6.613, 4.3, 23.126], [7.461, 7.822, 19.545], [3.701, 0.105, 13.831], [6.113, 0.824, 17.897], [9.28, 2.826, 16.042], [6.798, 8.372, 14.66], [7.861, 4.297, 21.541], [7.905, 9.545, 23.505], [5.14, 4.305, 21.736], [1.362, 7.81, 23.13], [10.39, 0.807, 21.742], [2.231, 0.81, 19.392], [2.61, 7.816, 21.544], [3.714, 2.518, 19.773], [1.194, 9.537, 19.558], [7.86, 0.796, 21.546], [5.14, 7.808, 21.738], [8.962, 2.571, 19.805], [4.894, 2.502, 18.069], [10.388, 7.809, 21.744], [4.025, 2.555, 22.025], [6.611, 7.8, 23.129], [6.224, 4.039, 17.67], [0.852, 0.807, 17.703], [1.36, 0.81, 23.134], [7.91, 6.044, 23.499], [9.276, 2.554, 22.028], [8.87, 0.772, 17.911], [5.464, 2.553, 23.553], [2.656, 9.561, 23.504], [6.371, 2.548, 19.676], [1.181, 2.548, 19.547], [7.466, 4.253, 19.472], [10.152, 9.578, 18.137], [10.139, 2.555, 18.035], [6.381, 3.706, 14.87], [3.712, 6.099, 19.786], [7.562, 0.838, 19.442], [2.611, 4.308, 21.54], [2.661, 6.06, 23.494], [2.658, 2.563, 23.502], [9.278, 6.054, 22.027], [0.82, 4.347, 17.861], [6.429, 9.592, 19.777], [6.386, 6.038, 19.358], [9.274, 9.556, 22.031], [6.609, 0.8, 23.131], [6.324, 8.106, 17.734], [5.467, 6.053, 23.55], [4.028, 6.056, 22.022], [8.92, 6.025, 19.937], [10.39, 4.304, 21.742], [8.0, 5.671, 14.056], [4.349, 2.179, 15.783], [1.365, 4.307, 23.128], [4.023, 9.557, 22.029], [5.463, 9.553, 23.557], [2.611, 0.814, 21.547], [9.443, 9.17, 16.078], [7.85, 7.75, 16.249], [6.473, 1.058, 14.652], [2.841, 0.474, 15.544], [3.516, 0.722, 17.797], [4.16, 6.684, 15.75], [1.171, 10.086, 12.729], [1.174, 6.047, 19.722], [2.311, 8.83, 15.678], [0.852, 7.703, 17.808], [3.728, 4.339, 17.853], [8.838, 7.809, 18.138], [5.652, 9.841, 13.825], [6.657, 6.042, 16.32], [2.695, 8.036, 10.812], [5.746, 6.334, 14.097], [9.25, 0.722, 14.989], [8.026, 4.428, 15.898], [8.987, 9.596, 19.885], [0.488, 7.616, 15.299]]}, "structure_after_r2SCAN": {"cell_angstrom": [10.5, 10.5, 29.0], "elements": "O O Si O O Si O O O O Si Si O Si O O Si Si Si O Si O O O Si Si O O O O Si Si O O O O Si O O O O O Si O Si Si O Si O O O O Si O O O O O O O O Si O Si Si Si O O Si O O O O O Hf O O O O O O Hf Hf Hf Hf O Hf Hf O O O O O O O Hf O Hf O O O O O O Hf O Hf Hf O O Hf O Hf O O O O O Hf Hf Hf O O Hf O O O Hf O O O Hf Hf O O Hf O O O O Hf Hf O O O Zr O Zr O O Ca O O O O O Zr O O Ca Ca Zr O Ca", "tags": "10011100110111100111001010010100011010000001010000110001011001111111010121122121211112211111222221211221122211222122111111112222111221221211222211111111111111111111", "positions_angstrom": [[4.428, 6.761, 10.465], [4.109, 6.675, 7.57], [1.584, 4.051, 8.093], [8.214, 1.603, 11.07], [6.403, 5.697, 11.67], [1.215, 4.155, 11.18], [2.352, 7.379, 5.816], [8.678, 5.124, 7.71], [1.756, 4.269, 9.672], [8.67, 3.725, 9.758], [1.629, 8.667, 6.537], [7.891, 5.537, 12.336], [0.301, 7.864, 12.935], [1.437, 8.769, 9.718], [9.082, 10.251, 12.564], [1.655, 8.47, 8.163], [7.398, 9.168, 8.626], [4.008, 8.226, 11.02], [7.928, 10.533, 11.486], [3.064, 8.128, 17.525], [3.836, 0.393, 6.395], [2.869, 3.189, 7.625], [8.866, 6.396, 16.013], [0.127, 3.354, 7.929], [3.125, 8.342, 15.874], [7.943, 5.652, 6.346], [7.91, 9.407, 5.526], [0.06, 8.133, 10.313], [6.96, 10.434, 7.706], [0.759, 5.649, 11.578], [5.672, 6.67, 7.989], [6.789, 10.482, 6.085], [5.194, 10.15, 5.845], [1.878, 10.381, 9.791], [4.467, 8.3, 12.544], [5.534, 3.272, 6.751], [-0.085, 7.071, 11.616], [0.074, 8.82, 6.049], [6.182, 8.06, 8.685], [6.534, 6.389, 6.658], [7.602, 4.289, 5.474], [2.514, 9.981, 6.143], [3.943, 3.288, 6.395], [4.347, 9.567, 10.12], [9.007, 8.393, 6.252], [5.193, 2.506, 14.419], [3.984, 0.674, 8.0], [2.973, 6.073, 6.564], [8.116, 2.613, 7.376], [3.692, 1.853, 5.641], [2.451, 3.553, 12.04], [0.062, 3.007, 11.364], [9.042, 3.619, 8.224], [3.614, 4.779, 5.741], [7.008, 1.477, 5.44], [4.132, 9.647, 15.771], [8.846, 6.849, 5.699], [3.667, 1.646, 10.502], [8.336, 3.974, 12.298], [8.65, 8.45, 7.85], [5.913, 5.393, 8.957], [3.488, 0.346, 9.554], [6.431, 10.414, 12.071], [8.948, 3.003, 11.16], [3.853, 2.886, 11.542], [5.353, 5.44, 10.463], [8.868, 6.546, 11.547], [4.63, 4.051, 10.738], [7.038, 2.917, 6.21], [7.893, 9.667, 10.074], [1.665, 5.462, 7.315], [4.665, 2.489, 12.857], [-0.5, 6.27, 23.255], [8.158, 4.568, 17.693], [1.692, 4.548, 19.07], [7.14, 8.011, 21.246], [4.42, 1.016, 21.442], [0.7, 0.935, 14.469], [7.185, 2.76, 23.201], [3.059, 9.777, 19.555], [-0.505, 2.77, 23.26], [4.403, 9.871, 17.977], [1.67, 7.956, 19.124], [9.55, 6.227, 18.049], [4.515, 6.045, 17.391], [-0.507, 9.773, 23.262], [5.893, 4.511, 22.828], [6.805, 8.033, 19.247], [3.253, 0.21, 13.506], [5.478, 1.028, 17.62], [8.826, 3.038, 15.768], [6.327, 8.57, 14.432], [7.141, 4.509, 21.243], [7.185, 9.756, 23.207], [4.42, 4.516, 21.438], [0.642, 8.021, 22.832], [9.67, 1.018, 21.444], [1.583, 1.013, 19.086], [1.89, 8.027, 21.246], [3.04, 2.72, 19.474], [0.532, 9.74, 19.288], [7.14, 1.008, 21.248], [4.42, 8.019, 21.44], [8.28, 2.772, 19.524], [4.277, 2.714, 17.804], [9.668, 8.021, 21.446], [3.305, 2.767, 21.727], [5.891, 8.012, 22.831], [5.589, 4.24, 17.395], [0.21, 1.012, 17.454], [0.64, 1.021, 22.836], [7.19, 6.255, 23.201], [8.556, 2.765, 21.73], [8.233, 0.985, 17.612], [4.744, 2.764, 23.255], [1.936, 9.772, 23.206], [5.701, 2.758, 19.394], [0.525, 2.757, 19.276], [6.806, 4.464, 19.177], [9.52, 9.797, 17.879], [9.523, 2.759, 17.792], [5.993, 3.89, 14.598], [3.039, 6.309, 19.483], [6.91, 1.044, 19.144], [1.891, 4.519, 21.242], [1.941, 6.271, 23.196], [1.938, 2.774, 23.204], [8.558, 6.265, 21.729], [0.211, 4.562, 17.595], [5.753, 9.792, 19.497], [5.727, 6.257, 19.037], [8.554, 9.768, 21.733], [5.889, 1.011, 22.833], [5.75, 8.338, 17.423], [4.747, 6.265, 23.252], [3.308, 6.268, 21.724], [8.228, 6.214, 19.652], [9.67, 4.516, 21.444], [7.668, 5.912, 13.868], [3.936, 2.365, 15.486], [0.645, 4.518, 22.83], [3.303, 9.768, 21.731], [4.743, 9.764, 23.259], [1.891, 1.025, 21.249], [8.929, 9.348, 15.844], [7.325, 7.938, 16.009], [6.13, 1.179, 14.542], [2.436, 0.703, 15.245], [2.89, 0.931, 17.47], [3.656, 6.881, 15.462], [0.867, 10.091, 12.667], [0.522, 6.263, 19.474], [1.794, 9.016, 15.282], [0.274, 7.895, 17.53], [3.101, 4.54, 17.544], [8.256, 8.005, 17.908], [5.239, 10.041, 13.595], [6.16, 6.216, 16.051], [2.398, 8.127, 10.855], [5.319, 6.5, 13.859], [8.824, 0.906, 14.774], [7.613, 4.639, 15.629], [8.296, 9.822, 19.591], [-0.032, 7.756, 15.128]]}, "run_times": ["melt and quench of 2 cells with the learned potential PET-MAD, 64 runs (164 atoms): 1,963 to 5,732 s each on 4 vCPUs (AMD EPYC, Intel Xeon).", "r²SCAN relaxation, 127 runs (164 atoms): 104 to 916 s each on 16 vCPUs (AMD EPYC, Intel Xeon).", "HSE06 single point, 4 runs (164 atoms): 477 to 692 s each on 16 vCPUs (AMD EPYC, Intel Xeon)."]}